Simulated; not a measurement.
{"formula": "CaMgAg4In2", "space_group": "R-3m", "property": "plasma frequency and Fermi velocity", "method": {"name": "r²SCAN", "program": "The DFT code and BoltzTraP2 26.3.1", "known_error": "In our tests on 28 metals, its plasma frequencies missed the measured ones by 13% in the median and were mostly too high, most of all in the magnets Fe and FeSn, at 1.7 and 2.6 times the measured."}, "notes": ["BoltzTraP2 interpolated the bands from 144 irreducible k-points. The sums over the Fermi surface are at 300 K, without spin–orbit coupling. The plasma frequency is Drude's, unscreened. All electrons are taken to have one mean free path λ, which isn't calculated. Correlations that make electrons heavier are left out."], "values": {"plasma_frequency_eV": 6.07, "rms_fermi_velocity_1e5_m_per_s": 9.0, "resistivity_times_mean_free_path_1e-16_ohm_m2": 13.2, "lowest_plasma_frequency_eV": 5.67, "highest_plasma_frequency_eV": 6.26, "resistivity_times_mean_free_path_along_best_axis_1e-16_ohm_m2": 12.5, "resistivity_times_mean_free_path_along_worst_axis_1e-16_ohm_m2": 14.9}, "structure": {"cell": {"a": 4.814, "c": 24.22}, "sites": [["Ca", "3a", 0, 0, 0], ["Mg", "3b", 0, 0, 0.5], ["Ag", "6c", 0, 0, 0.1302], ["Ag", "6c", 0, 0, 0.3862], ["In", "6c", 0, 0, 0.2513]], "relaxed_in": "r²SCAN", "starting_structure": "a calculated one from the Alexandria database"}, "ground_state": {"method": "r²SCAN", "program": "dft", "energy_above_hull_meV_per_atom": 62, "magnetic_order": "none"}, "notes_on_the_results": {"notes": ["The plasma frequency is 6.26 eV in the ab plane and 5.67 along c, with a root mean square of 6.07. On their own k-mesh, these sums have 0.35 states per eV and atom at the Fermi level.", "The resistivity times λ is 12.5 × 10⁻¹⁶ Ω m² in the ab plane and 14.9 along c, with a harmonic mean of 13.2."]}, "run_times": {"this_property": ["r²SCAN single point with band energies, 2 runs (8 atoms, 256 k-points): 17 s (bands at 58 k-points) and 24 s (bands at 144 k-points) on 4 vCPUs (AMD EPYC).", "r²SCAN single point with band energies (8 atoms, 256 k-points, bands at 320 k-points): 12 s on 16 vCPUs (AMD EPYC).", "BoltzTraP2, band interpolation and Boltzmann transport, 2 runs (8 atoms, 6 bands): 24 s (58 irreducible k-points) and 26 s (144 irreducible k-points) on 4 vCPUs (AMD EPYC).", "Together these used 9.3 vCPU-minutes."]}}